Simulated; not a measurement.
{"what": "Modifying a surface, as before an etch: added Br, on bare Si₀.₅Ge₀.₅(100), with buckled dimers (p(2×2))", "coverage": "6 Br atoms in the cell, which is 4.9 per nm², or 3/4 for each (1×1) cell of the unreconstructed face", "series": "The coverage changes, through 2, 4, 6, 8, 10, 12 and 16 in the cell.", "method": "Plane-wave PAW DFT in our DFT code, with a smooth cutoff centred on 570 eV, a Γ-centred 3×3 mesh, a dipole correction, and Gaussian smearing of 0.02 eV, extrapolated to zero. Slabs and gases were relaxed in r²SCAN+rVV10. RPBE, rev-vdW-DF2 and HSE06 are single points on the r²SCAN+rVV10 structures and lattice, and of those only rev-vdW-DF2 has dispersion. The cell keeps the untreated lattice, so a modified layer can be strained. Energies have no zero-point, thermal or spin–orbit terms, and none is a barrier. Each slab's energy had a search for lower electronic states, spin-polarised ones included (a lighter one in HSE06). Each gas is the lowest of a few shapes, in each functional's own lowest spin, which needn't be the measured ground state.", "starting_surface": "Ge₂₈H₁₆Si₂₈, over 122.5 Å². The slab was cut from the bulk crystal, with 7 atomic layers and an H-capped back. The lowest 2 layers and their H are held. The alloy is one random arrangement, with each layer half Ge and every dimer Si–Ge, whereas Ge gathers at a real face.", "search": "Basin hopping with short anneals, on the learned potentials PET-MAD-XS and PET-MAD-S (1.6), which have no spin, tried 4,463 structures, with the added atoms on the surface, in its bonds and beneath it. The surface's own atoms could move, but none was added or lost. A structure didn't count if a molecule had come off, if two like added atoms had bonded, if one lay among the held atoms, or if it stood over 6 Å above the starting top. Nor did a plain overlayer beneath which Si and Ge had changed places, though in r²SCAN+rVV10 two such exchanges together lowered the bare face's mean reaction energies with H, F, Cl and Br by 1 to 14% (0.06 to 0.77 eV a cell). DFT calculated 16 of them and relaxed 13, with PET-MAD-S choosing the optimiser's steps. The lowest in this cell needn't be the real surface's form, nor one that it can reach.", "known_errors": "This kind's check against measurements passed for structures, and missed for energies and levels. In r²SCAN+rVV10, 25 bond lengths of adatoms on metals, Si and Ge were off by a mean 1.3% (0.03 Å), and the commonest site was right in all 30 layers, though for I on Ni(100) the lowest structure was a rebuilt one, and not the measured overlayer. It overbound H, O, Cl and I on metals by a mean 12% of the bond to the free atom (0.41 eV in 14 cases, against a mark of 8%), and by 28% in the four with a halogen. On those 14, rev-vdW-DF2 erred by 12% and RPBE by 5%. They take the lowest calculated coverage, which can be below the measured one. In r²SCAN+rVV10, eight changes of a work function, ionisation energy or electron affinity were off by a mean 38% (0.51 eV, against a mark of 25%), and 11 of 12 measured signs were right. The largest error was 87% (2.6 eV), for O on diamond, where the search found a rebuilt layer that the real surface needn't have. No binding energy was checked on a semiconductor. Against nine measured enthalpies of reactions among main-group gases, the bare electronic energies were off by a mean 2% (0.16 eV) in r²SCAN+rVV10, 8% in RPBE, 5% in rev-vdW-DF2 and 2% in HSE06. Against four of tungsten's fluorides, which also lack spin–orbit coupling, r²SCAN+rVV10 overbound by a mean 7% (0.9 eV). Removal energies haven't been checked against measurements, and aren't etch rates. They can jump by several eV between coverages, with how well the hole heals. Of about 1,600 whose remaining atoms another calculation also reached, a fifth were over 10% lower with the rest in its lowest known form. RPBE's removal energies can be far below the others'. In one test each on Si, TiN and HfO₂, relaxing the slabs in RPBE at its own volume raised them by 1, 5 and 19% (up to 0.65 eV), which closed under a fifth of that difference. A second search, twice as hard and from another seed, ended over 0.05 eV a cell above or below the first in 3 of 78 plain overlayers, and in 33 of 76 rebuilt layers. Those 33 differed by a median 3% of the mean reaction energy (0.04 eV), and four by over 10%. On the same structures and one k-point, VASP differed from our DFT code by a mean 0.7% in both 173 reaction energies (0.01 eV) and 100 removal energies (0.03 eV).", "lowest_structure_in_r²SCAN+rVV10": "The added atoms lie on the surface, and break none of its back bonds.", "reaction_energies_eV (negative is downhill)": [{"reaction": "1/2 Br₂(g) → Br(surface)", "mean_from_the_starting_surface": {"r²SCAN+rVV10": -2.21, "RPBE": -1.69, "rev-vdW-DF2": -1.97, "HSE06": -2.01}, "methods_on_its_sign": "they agree", "mean_from_4_to_6_in_the_cell": {"r²SCAN+rVV10": -2.12, "RPBE": -1.5, "rev-vdW-DF2": -1.82, "HSE06": -1.89}}, {"reaction": "Br(g) → Br(surface)", "mean_from_the_starting_surface": {"r²SCAN+rVV10": -3.38, "RPBE": -2.8, "rev-vdW-DF2": -3.21, "HSE06": -3.15}, "methods_on_its_sign": "they agree"}, {"reaction": "HBr(g) → Br(surface) + 1/2 H₂(g)", "mean_from_the_starting_surface": {"r²SCAN+rVV10": -1.69, "RPBE": -1.21, "rev-vdW-DF2": -1.52, "HSE06": -1.46}, "methods_on_its_sign": "they agree"}], "taking_off_an_atom": {"about": "The energy to take one atom of the surface into the gas, alone or with ligands from within 5 Å. PET-MAD-S ranked up to 12 unlike atoms that have enough within that reach, mostly with only their own and the nearest others, and DFT relaxed what the easiest of those left behind. That had no further search, so each value is an upper bound on its reaction's energy in this cell. A lone atom was taken from a modified site. Bonds and moves are net changes, since a like atom can drop into the hole. Only these products were tried.", "from_this_surface": [{"leaves_as": "SiBr(g)", "its_unpaired_electrons_in_r²SCAN+rVV10": 1, "energy_eV": {"r²SCAN+rVV10": 4.95, "RPBE": 3.56, "rev-vdW-DF2": 4.29, "HSE06": 4.57}, "methods_on_the_sign": "they agree", "bonds_cut": {"Ge–Si": 3}, "its_ligands": "It had 1 of its 1 ligand already.", "atoms_tried": 8, "largest_move_of_the_rest_Å": 0.56, "doubts": ["Some of these results are doubtful; see the notes after them."], "notes_on_the_results": {"doubts": ["It has little or no gap in r²SCAN+rVV10, and the mesh was chosen for a slab with one.", "In HSE06 the program warned of: unconfirmed state."]}}, {"leaves_as": "GeBr(g)", "its_unpaired_electrons_in_r²SCAN+rVV10": 1, "energy_eV": {"r²SCAN+rVV10": 4.63, "RPBE": 3.12, "rev-vdW-DF2": 3.93, "HSE06": 4.2}, "methods_on_the_sign": "they agree", "bonds_cut": {"Ge–Si": 3, "Ge–Ge": 1, "Si–Br": 1}, "net_bonds_gained_by_the_rest": {"Si–Si": 2, "Ge–Si": -1}, "its_ligands": "It had none of its 1 ligand, and took 1 from other atoms.", "atoms_tried": 8, "largest_move_of_the_rest_Å": 2.33, "doubts": ["Some of these results are doubtful; see the notes after them."], "with_the_rest_in_its_lowest_known_form": {"about": "Another calculation reached a lower structure of the remaining atoms, by taking GeBr off the surface with added Br (6 in the cell), in another structure of that surface. Getting there from this one may take several hops, which weren't calculated.", "energy_eV": {"r²SCAN+rVV10": 4.37, "RPBE": 3.12, "rev-vdW-DF2": 3.79, "HSE06": 4.11}}, "notes_on_the_results": {"doubts": ["It has little or no gap in r²SCAN+rVV10, and the mesh was chosen for a slab with one.", "In HSE06 the program warned of: unconfirmed state."]}}, {"leaves_as": "GeBr₄(g)", "its_unpaired_electrons_in_r²SCAN+rVV10": 0, "energy_eV": {"r²SCAN+rVV10": 6.53, "RPBE": 4.63, "rev-vdW-DF2": 5.74, "HSE06": 5.89}, "methods_on_the_sign": "they agree", "bonds_cut": {"Ge–Ge": 2, "Ge–Si": 1, "Si–Br": 3}, "its_ligands": "It had 1 of its 4 ligands, and took 3 from other atoms.", "atoms_tried": 3, "largest_move_of_the_rest_Å": 0.98}], "from_the_starting_surface": [{"leaves_as": "Si(g)", "its_unpaired_electrons_in_r²SCAN+rVV10": 2, "energy_eV": {"r²SCAN+rVV10": 5.72, "RPBE": 4.77, "rev-vdW-DF2": 5.21, "HSE06": 5.53}, "methods_on_the_sign": "they agree", "bonds_cut": {"Ge–Si": 3}, "atoms_tried": 8, "largest_move_of_the_rest_Å": 0.72}, {"leaves_as": "Ge(g)", "its_unpaired_electrons_in_r²SCAN+rVV10": 2, "energy_eV": {"r²SCAN+rVV10": 5.24, "RPBE": 4.19, "rev-vdW-DF2": 4.74, "HSE06": 4.98}, "methods_on_the_sign": "they agree", "bonds_cut": {"Ge–Ge": 3, "Ge–Si": 1}, "net_bonds_gained_by_the_rest": {"Ge–Si": 1}, "atoms_tried": 8, "largest_move_of_the_rest_Å": 2.6}]}, "the_modified_layer": {"about": "All in r²SCAN+rVV10, as means over each group. For the surface's own atoms, two numbers are the values before and after the modification. Bonds are judged by distance. A back bond joins two of the starting surface's atoms, other than H and terminal groups, and counts as broken once it's 25% longer or another atom has gone into it. ICOHP (more negative for a stronger covalent bond, and not a bond energy) and the bond order ICOBI come from our DFT code's own, still provisional projection, and compare only between bonds of the same elements. Bader's charges are left out where their basins are in doubt. Löwdin's depend on the projection, and show only trends.", "added_atoms": [{"atoms": "4 Br, bonded to 1 Si", "height_over_those_Å": 2.06, "Bader_charge_e": -0.68, "Löwdin_charge_e": -0.14, "Br–Si": {"length_Å": 2.228, "ICOHP_eV": -6.42, "ICOBI": 0.94}}, {"atoms": "2 Br, bonded to 1 Ge", "height_over_those_Å": 2.21, "Bader_charge_e": -0.44, "Löwdin_charge_e": -0.17, "Br–Ge": {"length_Å": 2.318, "ICOHP_eV": -5.79, "ICOBI": 0.92}}], "lowest_and_highest_added_atom_over_the_starting_top_Å": [1.59, 1.8], "mean_distance_to_the_nearest_like_added_atom_Å": {"Br": 3.97}, "the_surface's_atoms": [{"atoms": "2 Ge, bonded to 1 Br of the added atoms", "rise_Å": -0.4, "Bader_charge_e": [0.06, 0.31], "change_of_Löwdin_charge_e": 0.33, "back_bonds_an_atom": {"before": 3.0, "kept": 3.0}, "kept_back_bonds": {"to": "Ge, Si", "length_Å": [2.5, 2.453], "ICOHP_eV": [-4.69, -5.01], "ICOBI": [0.889, 0.848]}}, {"atoms": "4 Si, bonded to 1 Br of the added atoms", "rise_Å": 0.46, "Bader_charge_e": [0.03, 0.77], "change_of_Löwdin_charge_e": 0.08, "back_bonds_an_atom": {"before": 3.0, "kept": 3.0}, "kept_back_bonds": {"to": "Ge, Si", "length_Å": [2.382, 2.411], "ICOHP_eV": [-5.56, -5.16], "ICOBI": [0.984, 0.861]}}], "broken_back_bonds_in_the_cell": 0}, "levels_eV": {"about": "The edges are the highest filled and lowest empty levels on the mesh, from the vacuum over the top face. The whole slab's are often states of its untreated back, so the upper half's take only levels with a third or more of their weight above about the starting slab's middle, and can jump by 1 eV or more as a level crosses that share. They are a thin slab's, which may be surface states, and aren't the bulk's ionisation energy or electron affinity.", "edges": {"r²SCAN+rVV10": {"before": {"whole_slab": [-5.28, -4.82], "upper_half": [-5.28, -4.82]}, "after": {"whole_slab": [-5.91, -5.27], "upper_half": [-5.91, -5.27]}}, "HSE06": {"before": {"whole_slab": [-5.42, -4.61], "upper_half": [-5.42, -4.61]}, "after": {"whole_slab": [-6.13, -5.11], "upper_half": [-6.13, -5.11]}}}, "rise_of_the_vacuum_level_over_the_held_atoms'_potential": {"r²SCAN+rVV10": 0.67, "RPBE": 0.69, "rev-vdW-DF2": 0.7, "HSE06": 0.76}}, "other_structures": {"others_that_r²SCAN+rVV10_relaxed_to_within_0.01_to_0.2_eV_a_cell": 3, "some_with_other_sites_or_bonds (which needn't be the next lowest)": [{"r²SCAN+rVV10_energy_above_this_one_eV_a_cell": 0.03, "added_atoms": "3 Br bonded to 1 Ge; 3 Br bonded to 1 Si. Broken bonds of the surface's own: 0."}, {"r²SCAN+rVV10_energy_above_this_one_eV_a_cell": 0.4, "added_atoms": "4 Br bonded to 1 Si; 2 Br bonded to 1 Ge. Broken bonds of the surface's own: 2. New ones: 2."}]}, "structure": {"about": "Relaxed in r²SCAN+rVV10, in Cartesian Å, and without its 48 deepest atoms.", "cell": [[11.067, 0.0, 0.0], [0.0, 11.067, 0.0], [0.0, 0.0, 29.0]], "added": ["Br 2.78 2.67 13.34", "Br 8.23 2.81 13.34", "Br 0.10 10.94 13.19", "Br 0.12 5.53 13.17", "Br 5.48 5.79 13.14", "Br 5.47 10.75 13.13"], "others": ["Ge 8.61 7.93 11.57", "Si 10.35 6.18 11.19", "Ge 7.72 3.34 11.14", "Ge 3.26 2.18 11.13", "Si 4.98 0.43 11.09", "Si 6.04 5.16 11.08", "Si 0.37 10.60 11.01", "Ge 2.12 8.90 10.68", "Si 9.63 9.50 9.98", "Ge 4.22 4.09 9.94", "Ge 6.83 1.41 9.93", "Ge 1.21 6.83 9.92", "Ge 9.63 4.27 9.90", "Si 7.08 6.93 9.90", "Si 1.40 1.31 9.84", "Si 4.13 9.76 9.76", "Ge 8.34 11.03 8.64", "Si 5.58 8.26 8.62", "Si 0.00 2.79 8.59", "Ge 2.73 5.46 8.57", "Si 8.27 5.56 8.40", "Ge 11.04 8.40 8.40", "Ge 5.54 2.78 8.37", "Si 2.73 0.02 8.36"]}, "beyond_DFT": {"method": "The RPA is exact exchange and the random-phase approximation's correlation on PBEsol's orbitals, in our DFT code, as single points without spin on the r²SCAN+rVV10 structures, and rSE adds renormalised single excitations. The slabs have one shifted k-point, or 2×2 where that needed a large correction, and 10 Å or more of vacuum, and the response a cutoff of 200 eV, with our DFT code's own corrections for the mesh and that cutoff. A 2×2 mesh moved three such energies by at most 2%, and six with large corrections by 1 to 22% (about 0.02 eV at most). 400 eV moved three on Si(100) by about 1%. These values haven't been checked against measurements.", "k_mesh": "1×1", "reaction": "1/2 Br₂(g) → Br(surface)", "mean_from_the_starting_surface_eV": {"RPA": -2.08, "RPA+rSE": -2.15}}, "run_times": ["r²SCAN+rVV10 relaxation of the starting surface in our DFT code, with other functionals' single points (72 atoms): 2,432 s on 16 vCPUs (Intel Xeon).", "r²SCAN+rVV10 relaxations of a gas in our DFT code, with other functionals' single points, 9 runs (1 to 5 atoms): 29 to 864 s each on 8 vCPUs (AMD EPYC, Intel Xeon).", "relaxations with the treatment undone, on the learned potential PET-MAD-S (1.6): 23 s on 16 vCPUs (AMD EPYC 9755).", "r²SCAN+rVV10 relaxations of the surfaces that products leave behind, in our DFT code, with other functionals' single points (71 atoms): 6,464 s on 16 vCPUs (AMD EPYC).", "HSE06 single points in our DFT code, from r²SCAN+rVV10's states (71 atoms): 4,249 s on 32 vCPUs (AMD EPYC 9755).", "basin hopping on the learned potentials PET-MAD-XS and PET-MAD-S (1.6), 2 runs (78 atoms): 711 to 1,271 s each on 16 vCPUs (AMD EPYC).", "r²SCAN+rVV10 relaxations of a coverage's candidates in our DFT code, with other functionals' single points (78 atoms): 7,668 s on 16 vCPUs (Intel Xeon 6975P-C).", "r²SCAN+rVV10 relaxations of the surfaces that products leave behind, in our DFT code, with other functionals' single points, 2 runs (73 to 76 atoms): 2,356 to 10,551 s each on 32 vCPUs (AMD EPYC 9755, Intel Xeon).", "HSE06 single points in our DFT code, from r²SCAN+rVV10's states, 2 runs (76 atoms): 54 to 129 s each on one H100.", "the RPA on PBEsol's orbitals, in our DFT code, 3 runs (2 to 78 atoms): 18 to 55 s each on one H100."]}